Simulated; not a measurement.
{"formula": "ScNbNi2Sn2", "space_group": "Pmn2_1", "property": "relaxed structure and formation energy", "method": {"name": "r²SCAN", "program": "dft", "known_error": "On alloys and other crystals with few anions or none in our tests, it missed measured formation enthalpies by 0.05 eV per atom and volumes by 1.5% on average. Its competing phases and elements may have used any of our builds. Put on one zero, their energies agreed within 0.13 meV per atom in nine of ten, but about one magnetic run in fifty ended in another state."}, "notes": ["A learned potential took the relaxation's first steps, and DFT finished it. No distortion of lower symmetry was looked for, except any that an order of spins or orbitals brings, so the crystal may be unstable against one.", "The values with spin–orbit coupling rest on a further run, with no atom moved. All the others leave it out.", "The hull is built from a list of measured and predicted phases of these elements, in the same method. Most of those were relaxed by a learned potential and then loosely by DFT, which in a few left the potential's cell as it was.", "In our tests the cohesive energies of 22 transition metals missed by 0.4 eV per atom on average, and a compound carries its elements' errors in proportion.", "A label such as Ni1 counts that element's sites, in the structure's order.", "In an intermetallic compound, boride, carbide or silicide of a transition metal, the gap in r²SCAN can be too wide as well as too narrow."], "caution": "Some of these results are doubtful; see the notes after them.", "structure": {"cell": {"a": 4.254, "b": 8.539, "c": 6.029}, "sites": [["Sc", "2a", 0, 0.1223, 0], ["Nb", "2a", 0, 0.6262, 0.0139], ["Ni", "2a", 0, 0.3844, 0.2686], ["Ni", "2a", 0, 0.8628, 0.245], ["Sn", "2a", 0, 0.1248, 0.4977], ["Sn", "2a", 0, 0.6261, 0.5162]], "relaxed_in": "r²SCAN", "before_relaxation": {"source": "a calculated one from the Open Quantum Materials Database", "space_group": "Pmn2_1", "cell": {"a": 4.275, "b": 8.587, "c": 6.06}, "sites": [["Sc", "2a", 0, 0.1226, 0], ["Nb", "2a", 0, 0.6265, 0.0105], ["Ni", "2a", 0, 0.3832, 0.265], ["Ni", "2a", 0, 0.8646, 0.2452], ["Sn", "2a", 0, 0.1246, 0.4969], ["Sn", "2a", 0, 0.6258, 0.5126]]}}, "values": {"formation_energy_eV_per_atom": -0.58, "energy_above_hull_meV_per_atom": 0, "cohesive_energy_eV_per_atom": 4.96, "band_gap_eV": 0.41, "gap_is_direct": false, "least_direct_gap_eV": 0.55, "density_g_per_cm3": 7.47, "volume_Å3_per_atom": 18.25, "magnetic_order": "none", "formation_energy_with_spin_orbit_eV_per_atom": -0.58, "band_gap_with_spin_orbit_eV": 0.41, "least_direct_gap_with_spin_orbit_eV": 0.55, "dimensions_of_bonding": 3, "is_polar": true, "nearest_neighbours_Å": {"Nb–Ni": 2.45, "Ni–Sn": 2.55, "Sc–Ni": 2.63}, "neighbours": {"Sc": "4 Ni (2 at 2.63, 1 at 2.66 and 1 at 2.76 Å) and 6 Sn (3 at 3.00, 2 at 3.02 and 1 at 3.03 Å)", "Nb": "4 Ni (1 at 2.45, 1 at 2.57 and 2 at 2.59 Å) and 6 Sn (1 at 3.00, 2 at 3.01 and 3 at 3.03 Å)", "Ni1": "4 Sn (1 at 2.55, 1 at 2.61 and 2 at 2.62 Å), 3 Nb (1 at 2.57 and 2 at 2.59 Å) and 1 Sc at 2.76 Å", "Ni2": "1 Nb at 2.45 Å, 4 Sn (3 at 2.60 and 1 at 2.71 Å) and 3 Sc (2 at 2.63 and 1 at 2.66 Å)", "Sn1": "4 Ni (2 at 2.60, 1 at 2.61 and 1 at 2.71 Å), 4 Sc (3 at 3.00 and 1 at 3.03 Å) and 2 Nb at 3.01 Å", "Sn2": "4 Ni (1 at 2.55, 1 at 2.60 and 2 at 2.62 Å), 4 Nb (1 at 3.00 and 3 at 3.03 Å) and 2 Sc at 3.02 Å"}, "lowest_mixture_of_other_formulas": [{"formula": "Sc3Ni4Sn3", "space_group": "P3m1", "share_of_atoms": 0.531, "formation_energy_eV_per_atom": -0.634, "structure_is_from": "our own calculations"}, {"formula": "Nb4Ni5Sn5", "space_group": "I-4", "share_of_atoms": 0.339, "formation_energy_eV_per_atom": -0.295, "structure_is_from": "OQMD"}, {"formula": "ScNb6Sn6", "space_group": "P6/mmm", "share_of_atoms": 0.097, "formation_energy_eV_per_atom": -0.305, "structure_is_by_analogy": true}, {"formula": "Nb3Sn", "space_group": "Pm-3n", "share_of_atoms": 0.034, "formation_energy_eV_per_atom": -0.226, "structure_is_from": "the Materials Project"}], "energy_above_that_mixture_meV_per_atom": -106}, "notes_on_the_results": {"notes": ["With a gap as narrow as this crystal's, r²SCAN can put the wrong valley lowest, as it does in Ge.", "The formation energy is relative to hcp Sc (ferromagnetic in r²SCAN, unlike the real metal; the moments lower that metal by about 40 meV per Sc atom), bcc Nb, ferromagnetic fcc Ni and grey Sn.", "Another structure of this formula, one from the Materials Project in space group R3m, is level with the crystal, and has nearly the same volume.", "No moments survive from a start with parallel spins.", "The band gap is indirect, from the zone-boundary point k = (0, 0.5, 0) to the zone-boundary point k = (0.5, 0, 0). The least direct gap lies at Γ. Here k is in the reciprocal axes of the conventional cell."]}, "run_times": {"relaxation_and_ground_state": ["The learned potential PET-OMat, first guess at the structure, which DFT may not use (12 atoms): 12 s on 4 vCPUs (AMD EPYC).", "r²SCAN single point, 4 runs (12 atoms): from 15 s (48 k-points) to 41 s (256 k-points) on 4 vCPUs (Intel Xeon), summing to 2.0 min.", "r²SCAN relaxation (12 atoms, 96 k-points, 5 steps): 17 s on 16 vCPUs (AMD EPYC).", "r²SCAN single point with band energies (12 atoms, 108 k-points, bands at 136 k-points): 15 s on 16 vCPUs (AMD EPYC).", "r²SCAN single point with band energies, 2 runs (12 atoms, 108 k-points): 60 s (bands at 9 k-points) and 66 s (bands at 24 k-points) on 4 vCPUs (Intel Xeon).", "r²SCAN+SOC single point with band energies (12 atoms, 48 k-points, bands at 13 k-points): 27 s on 16 vCPUs (Intel Xeon).", "Together these used 33 vCPU-minutes."]}}